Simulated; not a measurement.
{"formula": "BaGe", "space_group": "Cmcm", "property": "surface energy and work function", "of": {"face": "(0 1 0)", "termination": "Ba, with Ge at 0.88 Å beneath it as cut"}, "method": {"name": "r²SCAN on a slab", "program": "dft", "known_error": "In our r²SCAN tests, work functions were 0.2 eV too low on average and up to 0.7 (37 faces of 16 crystals), and five elements' mean surface energies within 21% of measurement; compounds' are untested."}, "notes": ["Those differ slightly, which adds to the error of any difference between the runs, and can by itself fail a check.", "The surface stress is rough: in our test on one face of a metal, it went from 0.8 to 1.9 N/m with the mesh and the thickness.", "The cut breaks 18.2 Ba–Ba (4.31 Å) and 9.1 Ba–Ge (3.61 Å) bonds per nm², for the two new faces together.", "The slab is bare and stoichiometric. A learned potential (PET-OMat) chose its cut and starting positions, from which r²SCAN relaxed it. A reconstruction may have been missed, and no other thickness was tried."], "caution": "Some of these results are doubtful; see the notes after them.", "structure": {"cell": {"a": 5.08, "b": 12.061, "c": 4.322}, "sites": [["Ba", "4c", 0, 0.1365, 0.25], ["Ge", "4c", 0, 0.4361, 0.25]], "relaxed_in": "r²SCAN", "starting_structure": "a measured one from the Crystallography Open Database", "slab": {"atoms": 12, "thickness_A": 18.1, "surface_cell": {"a": 4.32, "b": 5.08, "gamma": 90.0}}}, "values": {"surface_energy_J_per_m2": 0.29, "work_function_eV": 1.63, "tensile_surface_stress_averaged_over_directions_N_per_m": 0.7, "outer_atoms_move_out_from_slab_middle_A": {"Ba": -0.01}}, "ground_state": {"method": "r²SCAN", "program": "dft", "energy_above_hull_meV_per_atom": 0, "magnetic_order": "none"}, "notes_on_the_results": {"notes": ["The atoms of so soft a crystal can stay where the learned potential left them, with forces under the limit, so the outer atoms' moves are unsure."]}, "run_times": {"this_property": ["The learned potential PET-OMat, first guess at the structure, which DFT may not use (4 atoms): 10 s on 4 vCPUs (Intel Xeon).", "The learned potential PET-OMat, screening and relaxations of candidate slabs, 3 runs (at most 112 atoms): from 21 s (1 face) to 41 s (12 faces) on 16 vCPUs, summing to 86 s.", "r²SCAN relaxation in a fixed cell (12 atoms, 72 k-points, cell with vacuum, 4 steps): 35 s on 4 vCPUs (AMD EPYC).", "r²SCAN relaxation in a fixed cell, 3 runs (cell with vacuum): from 22 s (12 atoms, 54 k-points, 5 steps) to 3.0 min (32 atoms, 24 k-points, 4 steps) on 16 vCPUs, summing to 3.9 min.", "r²SCAN single point (12 atoms, 143 k-points, cell with vacuum): 85 s on 4 vCPUs (Intel Xeon Platinum 8488C).", "r²SCAN single point (12 atoms, 117 k-points, cell with vacuum): 23 s on 16 vCPUs (AMD EPYC).", "r²SCAN single point, 3 runs (4 atoms): from 18 s (1,573 k-points) to 30 s (1,638 k-points) on 4 vCPUs, summing to 72 s.", "r²SCAN single point, 3 runs: from 18 s (8 atoms, 810 k-points) to 93 s (32 atoms, 54 k-points, cell with vacuum) on 16 vCPUs, summing to 2.9 min.", "r²SCAN single point with band energies (32 atoms, 54 k-points, bands at 17 k-points, cell with vacuum): 2.1 min on 16 vCPUs (AMD EPYC).", "Together these used 3.1 vCPU-hours.", "These runs were for 4 cuts of its faces together."]}}